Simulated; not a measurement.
{"formula": "AlV2Te4", "space_group": "Fd-3m", "property": "band gap", "method": {"name": "HSE06, without phonons or spin–orbit coupling", "program": "dft", "known_error": "In our tests HSE06 and r²SCAN disagreed on which magnets are half-metals, as on Co₂MnSi and Co₂FeSi, and we have no test of one spin's gap against measurement."}, "notes": ["HSE06 exaggerates a metal's splitting of the spins, and can make a half-metal of one that really has no such gap, or no moments.", "The calculation keeps the crystal's symmetry, so it could miss a gap that needs orbitals or charges to order, or atoms to pair.", "The remaining notes are on the crystal's structure and ground state.", "r²SCAN+rVV10 can give a metal moments that are too large, or that the real one lacks, and can choose the wrong order."], "caution": "The crystal's structure or ground state is in some doubt; see the notes after the results.", "structure": {"origin_choice": 2, "cell": {"a": 11.474}, "sites": [["Al", "8a", 0.125, 0.125, 0.125], ["V", "16d", 0.5, 0.5, 0.5], ["Te", "32e", 0.2573, 0.2573, 0.2573]], "relaxed_in": "r²SCAN+rVV10", "starting_structure": "a calculated one from the Alexandria database"}, "values": {"band_gap_eV": 0.0, "gap_of_one_spin_eV": 0.6}, "ground_state": {"method": "r²SCAN+rVV10", "program": "dft", "energy_above_hull_meV_per_atom": 26, "band_gap_eV": 0.0, "band_gap_with_spin_orbit_eV": 0.0, "magnetic_order": "ferromagnetic"}, "notes_on_the_results": {"notes": ["The valence and conduction bands overlap, by at least 0.12 eV.", "It is a half-metal in HSE06: the minority spin has a gap of 0.60 eV, with the Fermi level about 0.2 eV above the gap's lower edge.", "In r²SCAN+rVV10 it is a half-metal too.", "The remaining notes are on the crystal's structure and ground state.", "The V ions lie on a symmetry axis and, by a rough count from the net moment, may have their d level partly filled, and no run started from a Jahn–Teller distortion that alternates from ion to ion. So r²SCAN+rVV10 could have missed a gap that needs such a distortion, or an order of the orbitals or charges.", "Spin–orbit coupling takes the ground state's density of states at the Fermi level from 0.29 to 0.02 per eV per atom."]}, "run_times": {"this_property": ["HSE06 single point with band energies (14 atoms, 4×4×4 k-mesh, bands at 4 k-points, spin-polarised): 2.1 min on 16 vCPUs (Intel Xeon).", "HSE06 single point with band energies (14 atoms, 4×4×4 k-mesh, bands at 4 k-points, spin-polarised): 61 s on 32 vCPUs (Intel Xeon).", "PBEsol+U single point, 2 runs (14 atoms, 2×2×2 k-mesh, spin-polarised): 8 to 10 s each on 4 vCPUs (Intel Xeon).", "PBEsol+U search for the lowest filling of the orbitals (14 atoms, 2×2×2 k-mesh, spin-polarised, light settings): 15 s on 4 vCPUs (Intel Xeon).", "Together these used 68 vCPU-minutes."]}}